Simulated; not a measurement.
{"formula": "LaCu2", "space_group": "P6/mmm", "property": "surface energy and work function", "of": {"face": "(1 0 -1 0)", "termination": "Cu, with La at 1.24 Å beneath it as cut"}, "method": {"name": "r²SCAN on a slab", "program": "dft", "known_error": "In our r²SCAN tests, work functions were 0.2 eV too low on average and up to 0.7 (37 faces of 16 crystals), and five elements' mean surface energies within 21% of measurement; compounds' are untested."}, "notes": ["The surface stress is rough: in our test on one face of a metal, it went from 0.8 to 1.9 N/m with the mesh and the thickness.", "The cut breaks 24.0 La–Cu (3.15 Å) and 12.0 Cu–Cu (2.48 Å) bonds per nm², for the two new faces together.", "The slab is bare and stoichiometric. A learned potential (PET-OMat) chose its cut and starting positions, from which r²SCAN relaxed it. A reconstruction may have been missed, and no other thickness was tried."], "structure": {"cell": {"a": 4.297, "c": 3.872}, "sites": [["La", "1a", 0, 0, 0], ["Cu", "2d", "1/3", "2/3", 0.5]], "relaxed_in": "r²SCAN", "starting_structure": "a measured one from the Crystallography Open Database", "slab": {"atoms": 12, "thickness_A": 14.9, "surface_cell": {"a": 3.87, "b": 4.3, "gamma": 90.0}}}, "values": {"surface_energy_J_per_m2": 1.29, "work_function_eV": 4.0, "tensile_surface_stress_averaged_over_directions_N_per_m": 0.7, "outer_atoms_move_out_from_slab_middle_A": {"Cu": -0.09}}, "ground_state": {"method": "r²SCAN", "program": "dft", "energy_above_hull_meV_per_atom": 0, "magnetic_order": "none"}, "run_times": {"this_property": ["The learned potential PET-OMat, first guess at the structure, which DFT may not use (3 atoms): 9 s on 4 vCPUs (Intel Xeon).", "The learned potential PET-OMat, screening and relaxations of candidate slabs, 3 runs (at most 112 atoms): from 23 s (1 face) to 99 s (12 faces) on 16 vCPUs, summing to 2.5 min.", "r²SCAN relaxation in a fixed cell, 3 runs (cell with vacuum): from 10 s (12 atoms, 90 k-points, 4 steps) to 39 s (18 atoms, 81 k-points, 5 steps) on 16 vCPUs, summing to 66 s.", "r²SCAN single point, 2 runs (cell with vacuum): 26 s (12 atoms, 182 k-points) and 64 s (18 atoms, 169 k-points) on 16 vCPUs (Intel Xeon).", "r²SCAN single point, 4 runs: from 5 s (3 atoms, 2,873 k-points) to 41 s (3 atoms, 4,225 k-points) on 4 vCPUs (AMD EPYC), summing to 85 s.", "Together these used 87 vCPU-minutes.", "These runs were for 3 cuts of its faces together."]}}